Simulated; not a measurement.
{"formula": "BaAg2SnTe3S", "space_group": "P1", "property": "Raman spectrum", "method": {"name": "harmonic modes at Γ, from force constants by displacements in r²SCAN+rVV10, and Born charges and Raman tensors by perturbation theory in r²SCAN, with Placzek's formula for a powder's areas at 532 nm and 300 K, off resonance", "program": "The DFT code, with our own scripts for the modes, their symmetries and their areas", "known_error": "In our tests on 40 insulators, half of 110 measured Raman lines were met within 1.4%, and nine in ten within 7%."}, "notes": ["Strongest means of largest area. Widths aren't calculated, and a narrow line may stand taller.", "Only a few kinds of bond are examined in naming a mode's motion, so it may also stretch others.", "Stability away from Γ wasn't calculated.", "The values leave out spin–orbit coupling.", "The remaining notes are on the crystal's structure and ground state.", "r²SCAN+rVV10 puts Cu's and Ag's filled d levels too high, so such a compound's gap is typically 0.6 to 1.1 eV too narrow, and can close."], "caution": "Some of these results are doubtful; see the notes after them.", "values": {"lines_allowed_by_symmetry": 21, "strongest_line_cm-1": null, "strongest_line_percent_of_area": null, "strongest_line_efficiency_1e-9_per_cm_per_sr": null, "total_efficiency_1e-9_per_cm_per_sr": null, "lines": [{"frequency_cm-1": 31, "symmetry": "A", "area_percent_of_strongest": null, "kinetic_energy_and_motion": "Ag 65%, Te 21%"}, {"frequency_cm-1": 33, "symmetry": "A", "area_percent_of_strongest": null, "kinetic_energy_and_motion": "Ba 40%, Te 37%, Ag 20%"}, {"frequency_cm-1": 37, "symmetry": "A", "area_percent_of_strongest": null, "kinetic_energy_and_motion": "Ag 50%, Te 27%"}, {"frequency_cm-1": 49, "symmetry": "A", "area_percent_of_strongest": null, "kinetic_energy_and_motion": "Ag 62%, Te 25%"}, {"frequency_cm-1": 58, "symmetry": "A", "area_percent_of_strongest": null, "kinetic_energy_and_motion": "Ba 50%, Te 34%"}, {"frequency_cm-1": 60, "symmetry": "A", "area_percent_of_strongest": null, "kinetic_energy_and_motion": "Ag 52%, Te 30%"}, {"frequency_cm-1": 70, "symmetry": "A", "area_percent_of_strongest": null, "kinetic_energy_and_motion": "Ag 80%"}, {"frequency_cm-1": 76, "symmetry": "A", "area_percent_of_strongest": null, "kinetic_energy_and_motion": "Te 33%, Ag 28%, Ba 19%"}, {"frequency_cm-1": 85, "symmetry": "A", "area_percent_of_strongest": null, "kinetic_energy_and_motion": "Te 43%, Ag 25%, Sn 24%"}, {"frequency_cm-1": 89, "symmetry": "A", "area_percent_of_strongest": null, "kinetic_energy_and_motion": "Te 68%, Ba 19%"}, {"frequency_cm-1": 94, "symmetry": "A", "area_percent_of_strongest": null, "kinetic_energy_and_motion": "Te 54%, Ba 43%"}, {"frequency_cm-1": 108, "symmetry": "A", "area_percent_of_strongest": null, "kinetic_energy_and_motion": "Te 81%"}, {"frequency_cm-1": 110, "symmetry": "A", "area_percent_of_strongest": null, "kinetic_energy_and_motion": "Te 52%, Ba 37%"}, {"frequency_cm-1": 127, "symmetry": "A", "area_percent_of_strongest": null, "kinetic_energy_and_motion": "S 62%, Te 21%"}, {"frequency_cm-1": 138, "symmetry": "A", "area_percent_of_strongest": null, "kinetic_energy_and_motion": "Ag 37%, Te 36%, S 26%"}, {"frequency_cm-1": 144, "symmetry": "A", "area_percent_of_strongest": null, "kinetic_energy_and_motion": "Te 43%, Ag 34%, Sn 18%"}, {"frequency_cm-1": 160, "symmetry": "A", "area_percent_of_strongest": null, "kinetic_energy_and_motion": "Te 60%, Ag 22%"}, {"frequency_cm-1": 180, "symmetry": "A", "area_percent_of_strongest": null, "kinetic_energy_and_motion": "Sn 53%, Te 46%"}, {"frequency_cm-1": 190, "symmetry": "A", "area_percent_of_strongest": null, "kinetic_energy_and_motion": "Sn 55%, Te 44%"}, {"frequency_cm-1": 234, "symmetry": "A", "area_percent_of_strongest": null, "kinetic_energy_and_motion": "S 83%; stretches Ag–S"}, {"frequency_cm-1": 325, "symmetry": "A", "area_percent_of_strongest": null, "kinetic_energy_and_motion": "S 82%, Sn 17%; stretches Sn–S"}], "optical_modes_by_where_symmetry_allows_them": {"Raman and infrared": "21A"}, "mean_electronic_permittivity": 8.61}, "structure": {"cell": {"a": 6.912, "b": 6.779, "c": 6.979, "alpha": 109.98, "beta": 116.33, "gamma": 101.41}, "sites": [["Ag", "1a", 0, 0, 0], ["Ag", "1a", 0.3973, 0.4236, 0.1757], ["Ba", "1a", 0.1576, 0.7306, 0.502], ["Sn", "1a", 0.7132, 0.1859, 0.5116], ["Te", "1a", 0.0961, 0.5794, 0.9205], ["Te", "1a", 0.3243, 0.2535, 0.4969], ["Te", "1a", 0.6582, 0.1785, 0.0923], ["S", "1a", 0.7365, 0.8468, 0.5468]], "relaxed_in": "r²SCAN+rVV10", "starting_structure": "a calculated one from the Open Quantum Materials Database"}, "ground_state": {"method": "r²SCAN+rVV10", "program": "dft", "energy_above_hull_meV_per_atom": 55, "magnetic_order": "none"}, "notes_on_the_results": {"notes": ["In r²SCAN+rVV10 the least direct gap is only 0.33 eV, under our limit of 0.7 eV, below which a response of third order depends strongly on the gap, and may not be converged. So the lines' areas are unsettled, and nothing that rests on them counts as a value.", "Its lines under 50 cm⁻¹ aren't counted among the strongest, in the shares or in the efficiencies. They lie close to the laser's own line, and their areas go nearly as the inverse square of an unsure frequency. As calculated, and in percent of the strongest line above 50 cm⁻¹, those areas are 8 at 31, 4 at 33, 17 at 37 and 16 at 49 cm⁻¹.", "By the unsettled areas, the line of largest area above 50 cm⁻¹, at 160 cm⁻¹ and of symmetry A, has an efficiency of 26066 × 10⁻⁹ per cm and steradian, and 33% of the area of all the transverse lines above 50 cm⁻¹. Together, they have 79978 × 10⁻⁹ per cm and steradian.", "In the vibration at 160 cm⁻¹, with the largest move of an atom taken as 0.1 Å, the first-order changes of length include +0.02 to +0.09 Å for Ag–S (2.51 to 2.70 Å long, and changing most at 2.70), −0.15 to +0.17 Å for Ag–Te (2.74 to 3.07 Å long, and changing most at 2.74), −0.12 to −0.09 Å for Sn–Te (2.75 to 2.78 Å long, and changing most at 2.78), −0.02 to +0.05 Å for Ba–S (3.28 to 3.77 Å long, and changing most at 3.77) and −0.05 to +0.07 Å for Ba–Te (3.52 to 3.64 Å long, and changing most at 3.63).", "For the three strongest lines above 50 cm⁻¹ by the unsettled areas, the sites with at least 15% of the kinetic energy are: Te1 (24%), Ag2 (21%), Te3 (19%) and Te2 (17%) in the A line at 160 cm⁻¹; Ag2 (30%), Te1 (29%) and Sn (18%) in the A line at 144 cm⁻¹; S (82%) and Sn (17%) in the A line at 325 cm⁻¹. An element's sites are numbered in the structure's order.", "With a least direct gap of only 0.33 eV in r²SCAN+rVV10, the Raman strengths are rough, and in our test a gap of 1.2 eV gave ZnO the wrong strongest line. They grow fast as a gap narrows, so any error in the gap shows in them, and a laser of 2.33 eV that is near the real gap, or above it, gives other strengths, by resonance.", "Polar modes are given at their transverse frequencies, with only the Raman area that is scattered within about 15 cm⁻¹ of those. Their longitudinal and oblique waves scatter at other frequencies, up to 338 cm⁻¹, and are left out of the lines, the total and the shares.", "The remaining notes are on the crystal's structure and ground state.", "The crystal's relaxation moved far from the starting structure."]}, "run_times": {"this_property": ["r²SCAN+rVV10 finite-difference Γ-point phonons with their ground state (8 atoms, 180 k-points): 3.5 min on 16 vCPUs (AMD EPYC).", "r²SCAN DFPT permittivity and Born charges with their ground state (8 atoms, 180 k-points, further k-points of its own for the field's response): 5.4 min on 16 vCPUs (Intel Xeon).", "r²SCAN DFPT Raman tensors and χ⁽²⁾ with their ground state (8 atoms, 4×4×4 k-mesh, 252-point k-mesh for the density and further k-points of its own for the field's response): 49 min on 16 vCPUs (Intel Xeon).", "Together these used 15 vCPU-hours."]}}